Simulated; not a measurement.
{"formula": "ScZrPd3", "space_group": "C2/m", "property": "orbital make-up of the electronic states", "method": {"name": "r²SCAN, with Löwdin's projections of the states", "program": "our DFT code", "known_error": "In our tests on 61 crystals, our DFT code and VASP agreed within 0.05 eV on a centre and 1 point on a share nine times in ten, but another choice of orbitals often changes a share by 10 to 60% of itself, and typically moves a centre by 0.1 eV, or by 0.3 for an early metal's d and 0.7 for a metal's p."}, "notes": ["Our DFT code projects the states on free atoms' orbitals, made orthogonal by Löwdin's method, and our own script averages over energy, so counts and shares are approximate.", "A shell's centre is the mean energy of the middle 80% of its filled states, over all its element's atoms, and its marks are the means around their 10% and 90% points. Its count includes its share of the bonds, so a formally empty shell has one too.", "Energies are from the Fermi level, and states are counted down to −12 eV, or −17 for Sc 3d and Zr 4d. A shell may have gaps between its marks, so its centre is a mean and needn't be a level. Weight in a distant band can pull a mark far out, and the centre too.", "Densities of states are of both spins, and are converged to about 5%, except beside narrow peaks and in dips. Those at the Fermi level are averaged over about 0.1 eV, so beside a steep edge they take in its tail.", "The rest of the states lies in shells that aren't named, such as most elements' outer s, or in no orbital, as between the atoms. Most metals' empty p shells aren't projected on, so their neighbours' counts and shares take in part of that weight.", "The d shell of Sc is wide enough to take in part of the neighbours' states, so its weight in the filled states and at the Fermi level can be too high."], "structure": {"cell": {"a": 9.612, "b": 3.933, "c": 9.188, "beta": 92.9}, "sites": [["Sc", "4i", 0.1431, 0, 0.0753], ["Zr", "4i", 0.3546, 0, 0.4205], ["Pd", "4i", 0.054, 0, 0.3585], ["Pd", "4i", 0.2529, 0, 0.7525], ["Pd", "4i", 0.4412, 0, 0.1389]], "relaxed_in": "r²SCAN", "starting_structure": "a calculated one from the Alexandria database"}, "values": {"filled_shells": {"Sc 3d": {"electrons_per_atom": 1.7, "centre_eV": -2.4, "lower_mark_eV": -4.7, "upper_mark_eV": -0.4}, "Zr 4d": {"electrons_per_atom": 2.9, "centre_eV": -2.67, "lower_mark_eV": -4.9, "upper_mark_eV": -0.3}, "Pd 4d": {"electrons_per_atom": 9.2, "centre_eV": -3.5, "lower_mark_eV": -4.8, "upper_mark_eV": -2.1}}, "states_at_the_fermi_level_per_eV_per_atom": 0.49, "mean_states_per_eV_per_atom_in_ranges_from_the_fermi_level": {"−1.5 to 0 eV": 0.5, "−0.3 to 0 eV": 0.53, "0 to 0.3 eV": 0.5, "0 to 1.5 eV": 0.79}, "shares_at_the_fermi_level_percent": {"Zr 4d": 40, "Pd 4d": 18, "Sc 3d": 17, "the rest": 25}, "states_at_the_fermi_level_per_eV_per_atom_of_its_element": {"Sc 3d": 0.43, "Zr 4d": 0.98, "Pd 4d": 0.14}}, "ground_state": {"method": "r²SCAN", "program": "our DFT code", "energy_above_hull_meV_per_atom": 76, "magnetic_order": "none"}, "notes_on_the_results": {"notes": ["Within 1.5 eV of the Fermi level the density of states, per eV and atom and averaged over about 0.1 eV, is highest (1.06) at +1.45 eV. Within 1.5 eV of the Fermi level it is lowest (0.42) at −0.80 eV."]}, "run_times": {"this_property": ["Our DFT code, r²SCAN single point with density of states (10 atoms, 400 k-points, 2,268-point k-mesh for the density of states): 2.0 min on 16 vCPUs (Intel Xeon)."]}}